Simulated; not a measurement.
{"formula": "Sc2MnCuC", "space_group": "P4/mmm", "property": "magnetic ground state among collinear orders", "method": {"name": "r²SCAN", "program": "dft", "known_error": "On metals of V to Ni other than oxides and halides in our tests, it told rightly whether a magnet has a net moment or is an antiferromagnet in 82 of 96, made strong magnets' net moments 14% too large on average, and gave moments to 13 of 22 that have no magnetic order. Its competing phases and elements may have used any of our builds. Put on one zero, their energies agreed within 0.13 meV per atom in nine of ten, but about one magnetic run in fifty ended in another state."}, "notes": ["The moments are spins alone, and a site's is that within a sphere whose radius is about 0.4 of its atom's shortest bond.", "Plain r²SCAN's moments in the antiferromagnetic metals that we tested were about right where the measured ones are large, but 1 to 2 μB too high where those are about 2 μB or less. Plain r²SCAN also gives moments, small or large, to many metals that have no magnetic order."], "caution": "Some of these results are doubtful; see the notes after them.", "structure": {"cell": {"a": 4.495, "c": 3.843}, "sites": [["Sc", "2e", 0, 0.5, 0.5], ["Mn", "1a", 0, 0, 0], ["Cu", "1c", 0.5, 0.5, 0], ["C", "1b", 0, 0, 0.5]], "relaxed_in": "r²SCAN", "starting_structure": "a calculated one from the Alexandria database"}, "values": {"magnetic_order": "antiferromagnetic", "kind_of_order_is_decided_in_this_method": true, "net_moment_μB_per_formula_unit": 0.0, "site_moments_μB": {"Mn": [2.82, -2.82]}, "list_of_orders": [{"order": "the ground state's order (spins opposed in all of the Mn–Mn pairs at 3.86 Å and none at 4.51 Å)", "energy_meV_per_magnetic_atom": -220}, {"order": "spins opposed in all of the Mn–Mn pairs at 3.86 Å and all at 4.51 Å", "energy_meV_per_magnetic_atom": -146}, {"order": "spins opposed in all of the Mn–Mn pairs at 3.86 Å and half at 4.51 Å", "energy_meV_per_magnetic_atom": -118}, {"order": "parallel spins", "energy_meV_per_magnetic_atom": 0}]}, "ground_state": {"method": "r²SCAN", "program": "dft", "energy_above_hull_meV_per_atom": 36}, "notes_on_the_results": {"notes": ["By their coarse meshes of k-points, the list's energies can be several meV off.", "Spins are opposed in all of the Mn–Mn pairs at 3.84 Å and in none at 4.50 Å. The spins form alternating (001) layers, 3.8 Å apart.", "This is the lowest state found from seven collinear starts. The list's distances and energies, per Mn, are from rougher runs with fewer k-points, on the structure relaxed from parallel spins. With the two compared states relaxed and with the full k-points, this state lies 229 meV per Mn below parallel spins. The list leaves out further states, from +103 up."]}}